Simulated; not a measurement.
{"formula": "Sr2ZnSbP", "space_group": "P2_1/m", "property": "lattice thermal conductivity", "of": {"temperature_K": 300}, "method": {"name": "the phonons' Boltzmann equation with three-phonon, four-phonon and isotope scattering, and wave-like tunnelling between branches, on forces from r²SCAN+rVV10", "program": "The DFT code, phono3py 4.13 and FourPhonon 1.3, with our own scripts for the force constants", "known_error": "In our test of r²SCAN near 300 K on 44 crystals that are bonded in three dimensions, it lay typically 13% above single crystals' measured values and 50% above polycrystals', and one in ten was off by a factor of 2."}, "notes": ["The crystal is taken as perfectly ordered, and any mixing of its elements on one kind of site, as in a solid solution, would usually lower the conductivity, and greatly if their masses differ widely.", "The conductivity is a mean over directions, for the perfect lattice as it is at 0 K, whether or not that survives to this temperature.", "The force constants were fitted to the forces in 142 randomly displaced supercells, with Born charges found by perturbation theory with r²SCAN.", "The strongest bonds set the cubic forces' share, which says little of a loosely held atom.", "The carriers' medians are weighted by the heat that each mode carries, and that of the free path needn't be the product of the other two. These medians follow whichever modes still carry the heat, so more scattering can raise them.", "The carriers' speed along a direction is only its part that way, and the figures that name no direction are of the mean.", "Branches are counted from the lowest at each wavevector.", "The phonons' mesh has 945 wavevectors, and a listed mode's share of the heat is that of all its equivalent wavevectors together. The modes nearest Γ also stand for the longer waves that the mesh misses, so their shares, and those of the lowest frequencies, depend on the mesh.", "Tunnelling between branches is in the conductivity, and is left out of the shares of the heat and of the medians.", "An element's sites are numbered in the order in which the structure lists them.", "Wavevectors q are in the reciprocal axes of the conventional cell.", "The values leave out spin–orbit coupling.", "The remaining notes are on the crystal's structure and ground state.", "Without spin–orbit coupling, a narrow gap in r²SCAN+rVV10 of a compound of Sb, Te, Hg or Tl can be too wide as well as too narrow."], "values": {"conductivity_W_per_m_K": 2.2, "conductivity_by_axis_W_per_m_K": {"a": 1.5, "b": 3.8, "c": 1.4}, "principal_conductivities_W_per_m_K": [1.4, 1.5, 3.8], "isotopically_pure_conductivity_W_per_m_K": 2.2, "conductivity_in_100_nm_grains_W_per_m_K": 1.6, "conductivity_by_axis_within_one_100_nm_grain_W_per_m_K": {"a": 1.0, "b": 2.8, "c": 1.0}, "frequency_below_which_heat_is_carried_in_100_nm_grains_cm-1": {"50%": 55, "90%": 114}, "percent_of_heat_by_the_lowest_three_branches_in_100_nm_grains": 52, "lattice_thermal_diffusivity_mm2_per_s": 1.7, "isochoric_heat_capacity_MJ_per_m3_K": 1.33, "heat_carriers": {"median_free_path_nm": 19, "median_speed_km_per_s": 1.9, "median_lifetime_ps": 9.7, "percent_of_heat_capacity_that_carries_half_the_heat": 1.6}, "heat_carriers_along_the_best_direction": {"median_speed_km_per_s": 1.6, "median_lifetime_ps": 8.5, "percent_of_heat_capacity_that_carries_half_the_heat": 1.6}, "heat_carriers_along_the_worst_direction": {"median_speed_km_per_s": 1.3, "median_lifetime_ps": 12, "percent_of_heat_capacity_that_carries_half_the_heat": 0.58}, "frequency_below_which_heat_is_carried_cm-1": {"50%": 43, "90%": 102}, "percent_of_heat_by_frequency_cm-1": {"0 to 20": 19, "20 to 40": 29, "40 to 60": 19, "60 to 80": 12, "80 to 100": 10, "100 to 120": 4, "120 to 140": 2, "over 140": 5}, "percent_of_heat_by_branch": {"1": 21, "2": 21, "3": 22, "4": 4, "5": 3, "6": 2, "7 to 30": 27}, "modes_that_carry_the_most_heat": [{"branch": 3, "at": "q = (0, 1/15, 0)", "equivalent_wavevectors": 2, "frequency_cm-1": 24, "speed_km_per_s": 4.6, "lifetime_ps": 73, "percent_of_heat": 4.0}, {"branch": 3, "at": "q = (1/9, 1/15, 0)", "equivalent_wavevectors": 4, "frequency_cm-1": 30, "speed_km_per_s": 4.2, "lifetime_ps": 38, "percent_of_heat": 2.9}, {"branch": 2, "at": "q = (0, 1/15, 1/7)", "equivalent_wavevectors": 4, "frequency_cm-1": 18, "speed_km_per_s": 2.3, "lifetime_ps": 100, "percent_of_heat": 2.4}, {"branch": 3, "at": "q = (0, 0, 1/7)", "equivalent_wavevectors": 2, "frequency_cm-1": 19, "speed_km_per_s": 3.5, "lifetime_ps": 61, "percent_of_heat": 2.0}, {"branch": 2, "at": "q = (1/9, 0, 0)", "equivalent_wavevectors": 2, "frequency_cm-1": 12, "speed_km_per_s": 2.3, "lifetime_ps": 120, "percent_of_heat": 1.6}, {"branch": 1, "at": "q = (0, 1/15, 0)", "equivalent_wavevectors": 2, "frequency_cm-1": 12, "speed_km_per_s": 2.4, "lifetime_ps": 110, "percent_of_heat": 1.6}, {"branch": 3, "at": "q = (1/9, 0, −1/7)", "equivalent_wavevectors": 2, "frequency_cm-1": 20, "speed_km_per_s": 3.2, "lifetime_ps": 53, "percent_of_heat": 1.4}, {"branch": 3, "at": "q = (0, 1/15, 1/7)", "equivalent_wavevectors": 4, "frequency_cm-1": 31, "speed_km_per_s": 4.1, "lifetime_ps": 14, "percent_of_heat": 1.0}], "heat_capacity_weighted_anharmonic_linewidth_percent_of_frequency": 1.5, "cubic_forces_at_classical_thermal_displacements_percent_of_harmonic": 21, "four_phonon_percent_of_heat_carrying_phonons_scattering": 11, "tunnelling_percent_of_conductivity": 4}, "structure": {"cell": {"a": 7.528, "b": 4.423, "c": 9.309, "beta": 106.76}, "sites": [["Sr", "2e", 0.1894, 0.25, 0.3951], ["Sr", "2e", 0.2263, 0.25, 0.9698], ["Zn", "2e", 0.5143, 0.25, 0.7379], ["Sb", "2e", 0.6901, 0.25, 0.3018], ["P", "2e", 0.8259, 0.25, 0.8234]], "relaxed_in": "r²SCAN+rVV10", "starting_structure": "a calculated one from the Alexandria database"}, "ground_state": {"method": "r²SCAN+rVV10", "program": "dft", "energy_above_hull_meV_per_atom": 9, "magnetic_order": "none"}, "notes_on_the_results": {"notes": ["The direction of the lowest principal value lies 18° from c.", "The conductivity would be 14% higher without four-phonon scattering, and 2% lower in the relaxation-time approximation.", "Our own correction for the longest sound waves, which phono3py's mesh samples poorly, gives 11% of the conductivity.", "The grains' walls are taken to scatter every phonon. The conductivity in grains includes 0.10 W/(m K) of tunnelling, which was calculated again with the walls' scattering added to the modes' widths. The values by axis within one grain include tunnelling.", "Tunnelling isn't calculated again for the mean values without four-phonon scattering and with one isotope of each element, but is held at 0.10 W/(m K).", "By the fitted force constants, the lowest optical mode at Γ is 51 cm⁻¹, moving the atoms mostly along c, with 46% of its kinetic energy on Sb and 40% on Sr (22% on Sr2 and 18% on Sr1); and the lowest mode of the waves that double the cell, at q = (1/2, 0, 0), is 27 cm⁻¹, moving the atoms mostly along c, with 46% of its kinetic energy on Sr (25% on Sr1 and 21% on Sr2) and 43% on Sb. Under 40 cm⁻¹ the fit can be off by tens of cm⁻¹, and can hide a weak instability. A mode can be low because its atoms are heavy, so these shares needn't show which atom is held most loosely.", "A separate calculation of its harmonic spectrum, by frozen waves, found no imaginary mode at its own wavevectors."]}, "run_times": {"this_property": ["Drawing of randomly displaced supercells: 2 s on 4 vCPUs (AMD EPYC).", "r²SCAN+rVV10 single point, 146 runs: from 7 s (30 atoms, 8 k-points) to 22 s (50 atoms, 2×2×2 k-mesh) on 16 vCPUs (AMD EPYC), summing to 30 min.", "r²SCAN DFPT permittivity and Born charges with their ground state (10 atoms, 72 k-points, 216-point k-mesh for the density and further k-points of its own for the field's response): 2.0 min on 16 vCPUs (AMD EPYC).", "phono3py and FourPhonon, phonon Boltzmann transport with three-phonon scattering and randomly sampled four-phonon processes, after a fit of force constants to given forces (10 atoms, 945 three-phonon q-points): 8.0 min on 16 vCPUs (AMD EPYC).", "Together these used 11 vCPU-hours."]}}